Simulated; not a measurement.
{"material": "amorphous Si₆₅La₃₅ oxide", "nominal_atomic_percent": {"La": 12.39, "O": 64.6, "Si": 23.01}, "how_its_cells_were_made": "The learned potential PET-MAD-S 1.6 cooled 6 melts of about 98 atoms (starting temperature 3600 to 4200 K) at 80 to 92 K/ps, with its pressure corrected to DFT's, to 45% of their starting temperature, and then to 300 K in a few ps. VASP, in r²SCAN+rVV10 without spin, then relaxed each glass's atoms and volume at 0 K. Springs kept the hot anions from pairing. So fast a quench leaves more disorder than a real glass has, and the composition may really crystallise or unmix.", "cell": "Number 4 of 6. One cell's values scatter about the glass's.", "atoms_in_the_cell": {"La": 12, "O": 62, "Si": 22}, "structure": {"method": "A learned potential's quench, last relaxed in r²SCAN+rVV10 by our DFT code.", "cubic_cell_side_angstrom": 11.074, "positions_angstrom": {"La": [[10.02, 8.66, 9.3], [8.31, 8.77, 5.94], [4.2, 6.83, 9.51], [3.58, 8.31, 6.22], [2.75, 1.47, 5.83], [8.62, 6.41, 3.03], [10.16, 3.8, 5.66], [3.96, 6.49, 2.49], [6.72, 9.69, 0.74], [8.12, 4.54, 8.84], [7.47, 0.94, 7.74], [5.68, 3.1, 4.4]], "O": [[5.26, 1.05, 5.6], [9.91, 1.84, 4.57], [1.21, 9.99, 1.51], [6.57, 6.36, 9.12], [1.48, 7.94, 5.51], [9.85, 3.3, 10.2], [3.81, 4.89, 4.15], [3.17, 10.63, 3.15], [6.08, 4.74, 6.5], [8.09, 8.01, 10.73], [4.19, 8.31, 3.97], [1.91, 4.25, 2.52], [9.46, 10.39, 0.98], [10.46, 8.25, 2.07], [8.56, 5.57, 6.83], [2.92, 8.64, 8.76], [1.49, 5.91, 9.34], [5.75, 4.3, 11.02], [5.69, 9.49, 6.05], [3.95, 3.35, 6.5], [10.43, 0.94, 10.05], [5.74, 8.66, 9.92], [2.77, 0.12, 9.79], [0.26, 1.61, 7.79], [10.51, 5.04, 3.29], [0.4, 5.4, 0.76], [7.07, 6.9, 5.03], [6.43, 2.56, 9.2], [0.82, 10.19, 8.33], [8.59, 2.77, 7.37], [7.95, 10.99, 10.07], [0.37, 5.92, 6.81], [5.71, 10.48, 3.53], [10.41, 8.3, 7.1], [8.06, 8.87, 2.64], [1.92, 7.51, 2.42], [7.86, 8.53, 8.21], [3.09, 10.65, 7.16], [1.44, 2.48, 10.03], [7.84, 4.48, 4.58], [0.04, 3.91, 8.29], [4.68, 9.01, 1.56], [6.38, 5.75, 2.04], [0.9, 7.83, 11.07], [7.61, 11.04, 5.41], [4.57, 4.36, 8.81], [10.03, 6.23, 9.13], [9.96, 7.23, 4.86], [0.39, 0.05, 5.77], [9.99, 10.34, 3.68], [9.46, 10.72, 7.56], [3.95, 6.15, 7.18], [8.28, 4.33, 0.93], [2.98, 6.12, 0.29], [3.45, 2.4, 3.8], [4.03, 2.31, 10.46], [1.47, 3.49, 5.06], [8.61, 1.73, 0.81], [6.27, 3.05, 2.23], [10.68, 3.12, 1.6], [2.4, 1.18, 1.1], [0.99, 0.83, 3.36]], "Si": [[1.96, 0.15, 2.25], [10.77, 0.55, 4.33], [0.95, 8.39, 1.58], [2.46, 10.17, 8.56], [0.07, 7.37, 5.98], [0.36, 4.48, 2.12], [9.15, 0.52, 10.94], [10.97, 0.08, 7.35], [4.55, 4.65, 7.17], [4.42, 9.59, 3.04], [5.18, 3.27, 9.88], [7.37, 5.5, 5.76], [11.06, 2.44, 9.26], [1.43, 6.26, 10.95], [2.62, 1.52, 10.6], [7.08, 7.86, 9.45], [6.62, 4.32, 1.34], [2.61, 3.79, 3.94], [9.5, 9.53, 2.38], [9.38, 3.14, 0.68], [6.04, 10.77, 5.14], [0.2, 5.52, 8.4]]}}, "density": {"method": "The volume that VASP's r²SCAN+rVV10 gave after the learned potential's quench.", "known_error": "It was 4% from the measured density (root mean square) in 45 oxide glasses and dense films.", "g_per_cm3": 4.01}, "thermal_conductivity": {"method": "Calculated by the harmonic theory of Allen and Feldman, in r²SCAN+rVV10 without spin, by our plane-wave PAW DFT code. That relaxed the cell's atoms again at its volume, to 0.003 eV/Å, and found its force constants by perturbation theory, at 500 eV and Γ. They were interpolated to 4×4×4 wavevectors, with the long-ranged forces of the Born charges. A mode's diffusivity sums its couplings to the others by the heat flux, and we gave that sum's delta function a Gaussian's standard deviation of 1.3 meV, which is four spacings of the lower half of the modes. The modes have Bose–Einstein statistics, and the structure is frozen at every temperature. Anharmonicity, the long free paths of sound waves, any electrons' heat and a film's interfaces are left out.", "known_error": "It usually reads low, and it failed its check on films. For about 55 bulk oxide glasses at room temperature, it gave a median 0.8 of the measured value, and 0.65 to 1.1 for eight in ten. About a quarter of those were measured as diffusivities, which we multiplied by our own heat capacities. For 19 oxide and nitride films the median was 0.8 too, but that range was 0.5 to 1.6, and it predicted the changes between one laboratory's films no better than assuming none. In–Zn and In–Ga–Zn oxides read 0.45 to 0.75, and no oxide of Hf or Zr could be checked. Other temperatures are nearly unchecked, and the cold values can be much lower still, as Si₃N₄'s was at 100 K.", "at_300_k_w_per_m_k": 0.639, "along_x_y_and_z_at_300_k_w_per_m_k": [0.612, 0.625, 0.682], "by_temperature_w_per_m_k": {"100 K": 0.34, "150 K": 0.457, "200 K": 0.538, "250 K": 0.596, "300 K": 0.639, "400 K": 0.698, "500 K": 0.735, "600 K": 0.758}}, "dielectric_response": {"method": "Perturbation theory in r²SCAN+rVV10 by our DFT code, on a shifted 2×2×2 mesh, with the ions' part from the harmonic modes at Γ. One soft mode can dominate that part in a cell.", "known_error": "These weren't themselves checked against measurements. In 356 oxide cells both constants were a median 2% above those of a method in VASP, whose static constant erred by about 25% against measured oxides. That one was 1.6 to 1.8 times too high for five of nine films with much La or Zr, and only 0.4 to 0.6 of the four highest measured constants, those of Nb₂O₅, SrTa₂O₆, LaLuO₃ and a bismuth borate.", "electronic_dielectric_constant": 2.95, "static_dielectric_constant": 9.22, "mean_born_charges_e": {"La": 3.94, "O": -1.92, "Si": 3.27}}, "run_times": ["r²SCAN+rVV10 relaxation, perturbation theory with a field and Allen–Feldman sums in our DFT code (96 atoms): 555 s on 16 vCPUs (AMD EPYC)."]}